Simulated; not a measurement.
{"formula": "HgCd2Se3", "space_group": "Cc", "property": "point defect", "of": {"defect": "interstitial H"}, "method": {"name": "r²SCAN+rVV10 supercell at one k-point, searched from several starting structures in PBEsol, corrected for its size, and set against HSE06's band edges", "program": "VASP 6.6.1, with our DFT code for the band edges and the permittivity, and pydefect 0.10.1 for the correction", "known_error": "Hydrogen's levels were 0.07 eV from measured ones on average in eight semiconductors; formation energies were 0.5 eV off for Schottky and Frenkel pairs, nearly all in halides, and a like calculation of neutral oxygen vacancies was 0.8 eV off."}, "notes": ["Charges from +1 to −1 were calculated, in a supercell of 48 atoms whose images lie 11.4 Å apart. There, at one mean-value k-point, away from Γ, VASP relaxed eleven defect structures with PBEsol, and then, with r²SCAN+rVV10, the best at each charge that the defect held. A relaxation stops, often at its first step in the second functional, once it is predicted to gain under 4 meV more in the first or 8 meV in the second, and that gain is counted. One that runs out of steps may have up to 50 meV left. The size correction (after Kumagai and Oba) uses a static permittivity of 12.6 to 13.7 by axis, from our DFT code's perturbation theory with r²SCAN. That functional gives this crystal a direct gap of only 0.48 eV, so the permittivity is a rough one, from a coarse k-mesh that avoids the points of high symmetry.", "H₂ is taken as no richer than at 1000 K and 1 bar, and all else is at 0 K.", "Only its likeliest places were calculated, so a lower one may have been missed. Only the nearest neighbours are listed, so longer bonds may be left out.", "The remaining notes are on the crystal's structure and ground state.", "With spin–orbit coupling a gap in r²SCAN+rVV10 is usually too narrow, so it needn't be nearer the real one than the gap without."], "caution": "Some of these results are doubtful; see the notes after them.", "structure": {"cell": {"a": 7.488, "b": 12.97, "c": 7.495, "beta": 109.52}, "sites": [["Hg", "4a", 0, 0.0839, 0], ["Cd", "4a", 0.0005, 0.25, 0.5007], ["Cd", "4a", 0.4986, 0.083, 0.5007], ["Se", "4a", 0.3732, 0.4159, 0.1234], ["Se", "4a", 0.3744, 0.2486, 0.627], ["Se", "4a", 0.3773, 0.0836, 0.127]], "relaxed_in": "r²SCAN+rVV10", "starting_structure": "a calculated one from the Alexandria database"}, "values": {"host_band_gap_eV": 0.94, "stable_charges": [1, 0], "transition_levels": [{"charges": "+1/0", "above_valence_band_eV": 0.93, "below_conduction_band_eV": 0.01, "kind": "shallow donor"}], "formation_energy_with_fermi_level_at_valence_band_top_eV": {"+1": 0.76, "0": 1.69}, "formation_energy_with_fermi_level_in_mid_gap_eV": 1.23, "growth_for_these_energies": {"favours_the_defect": "most", "chemical_potentials_from_elements_at_0_K_eV": {"H": -0.71}, "in_equilibrium_with": ["H₂ gas at 1000 K and 1 bar"]}}, "ground_state": {"method": "r²SCAN+rVV10", "program": "our DFT code", "energy_above_hull_meV_per_atom": 12, "magnetic_order": "none"}, "notes_on_the_results": {"notes": ["Aligned by the mean electrostatic potential, HSE06's valence-band top lies 0.25 eV below r²SCAN+rVV10's, and its conduction-band bottom 0.26 eV above r²SCAN+rVV10's, whose gap is 0.42 eV with the supercell's settings. These values leave out spin–orbit coupling, which narrows the ground state's gap by 0.10 eV. Unless it is said below, a deep level stays put while those edges move, so its depth changes by that edge's shift.", "The level (+1/0) is shallow: no deeper state of its electron was found by a search that began in PBEsol, and a hydrogen-like model with a calculated band mass of 0.076 free-electron masses binds it by under 0.01 eV.", "At a charge of +1, it has 1 Se at 1.49 Å, and one Cd atom has moved 0.7 Å away from it.", "With the Fermi level at the valence-band top, the formation energy is 3.48 eV at a charge of −1. By these runs that charge is never stable, and in a larger cell the defect may not keep it.", "The remaining notes are on the crystal's structure and ground state.", "In r²SCAN+rVV10, a gap as narrow as this crystal's is often half the real one, or less."]}, "run_times": {"this_property": ["Our DFT code, r²SCAN single point, 2 runs (12 atoms): 16 s (3×3×3 k-mesh) and 46 s (5×5×5 k-mesh) on 4 vCPUs (AMD EPYC).", "Our DFT code, r²SCAN single point with band energies (12 atoms, 84 k-points, bands at 136 k-points): 34 s on 16 vCPUs (AMD EPYC).", "Our DFT code, r²SCAN single point with band energies, 2 runs (12 atoms): 28 s (63 k-points, bands at 4 k-points) and 34 s (84 k-points, bands at 5 k-points) on 4 vCPUs (AMD EPYC).", "Our DFT code, HSE06 single point (12 atoms, 60 k-points): 2.1 min on 32 vCPUs (AMD EPYC).", "Our DFT code, r²SCAN DFPT permittivity and Born charges with their ground state (12 atoms, 3×3×3 k-mesh): 4.6 min on 16 vCPUs (AMD EPYC).", "Our DFT code, r²SCAN DFPT Γ-point phonons with their ground state (12 atoms, 3×3×3 k-mesh): 34 min on 16 vCPUs (AMD EPYC).", "pydefect, finite-size charge corrections, 11 runs: 2 to 4 s each on 4 vCPUs (AMD EPYC), summing to 30 s.", "Its runs, timed or not, include those on the perfect crystal, and any on an element, but not those behind its hull of competing phases."]}}